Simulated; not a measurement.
{"material": "amorphous SiO₂/largely crystalline HfO₂ with an oxide layer of 75% Ba and 25% Y", "family": "dipole layers between amorphous silica and largely crystalline hafnia", "design": {"dopant": "Ba", "codopant": "Y", "share": 25}, "added_cations_1e14_per_cm2": {"Ba": 5.44, "Y": 1.81}, "method": "Learned potentials made this structure. NEP89 quenched the two films, and PET-MAD relaxed them, and then, with every mass set to 25 u, melted the middle of the stack at 5000 K, held it at 3200 K for 4.5 ps, cooled it to 1400 K in 9 ps and then to 100 K, and relaxed it. r²SCAN at 500 eV (PAW, Γ point, dipole correction) then relaxed it for up to 12 steps, towards 0.12 eV/Å. Atoms tagged 0 stayed where the potentials put them, and those tagged 2 moved as one body. The undoped stacks' and crystalline oxides' values were calculated beforehand in the DFT code, with the same PAW files. A threshold shift is the vacuum step of a blank, which is the same stack with a layer of HfO₂, less this stack's.", "check_against_measurements": "This method missed its check: for six elements, differences between mean shifts were 0.32 V off, where 0.25 was allowed and predicting no change gives 0.44. That supports a large change's direction, and not its size. The other quantities are unchecked. No measured shift was compared for Ba. Measured with Y alone, in other stacks: −0.14 V for 0.1 nm of its oxide, and −0.22 V for 0.7 nm (Zheng et al., IEEE Transactions on Electron Devices, 2022).", "limits": "There is no silicon channel, gate metal or fixed charge, and the layer was put at the interface by hand. The potentials have no explicit long-range electrostatics. PET-MAD's energies favour large dipoles more than r²SCAN's do, so it probably exaggerates differences between layers. The slab's free faces can set its gap. The melt's height is fixed by an assumed volume for each oxide, which the added thickness mostly repeats.", "note": "This is one small glass. Its step scatters from glass to glass by 0.6 to 1.2 V, depending on the layer, so only the mean of many is a prediction. A state's shares are as the DFT code divides it among the atoms, and another division would give other shares.", "zero_of_the_shifts": "The blank only adds HfO₂ to HfO₂, which should shift nothing, yet its vacuum step lies 0.26 ± 0.05 V from that of the stack with no layer, for an unknown cause. So the zero of these shifts is unsure by about that much, and those from the blank were mostly more negative than the measured ones.", "threshold_shift_of_all_cells_V": {"mean": -1.22, "standard_error": 0.086, "cells": 128, "mean_from_the_stack_with_no_layer": -0.955}, "r2SCAN": {"vacuum_step_hafnia_less_silica_eV": 0.761, "slab_gap_eV": 3.287, "highest_filled_state_shares": {"Si": 0.0, "O": 0.94, "Hf": 0.05, "Y": 0.0, "Ba": 0.01}, "lowest_empty_state_shares": {"Si": 0.22, "O": 0.7, "Hf": 0.0, "Y": 0.0, "Ba": 0.08}, "threshold_shift_V": -2.157, "largest_force_left_eV_per_angstrom": 0.095, "dopants": {"Ba": {"effective_coordination_number": 5.78, "oxygen_bond_angstrom": 2.72, "share_of_its_oxygens_on_Si": 0.58, "share_of_its_oxygens_on_Hf": 0.52}, "Y": {"effective_coordination_number": 5.01, "oxygen_bond_angstrom": 2.283, "share_of_its_oxygens_on_Si": 0.4, "share_of_its_oxygens_on_Hf": 0.7}}, "Si_O_Si_bridges": 44, "oxygens_on_one_Si": 9, "O_O_bonds": 0}, "structure_from_the_learned_potentials": {"cell_angstrom": [10.5, 10.5, 30.0], "elements": "Si O O Si O O O O O O O O O O Si O O O O Si O Si O Si O O O Si O O Si O Si Si O O O O O Si O O Si Si Si Si Si O O O O O O Si Si O O O Si Si Si Si O O O O O O Si Si O O O O Hf O O Hf Hf O O Hf O O O O O Hf Hf O O Hf Hf O O Hf O O O O O Hf O O O Hf Hf Hf O O Hf O O O Hf O O O O O O O O Hf O Hf Hf Hf Hf O O O O O O O O Hf Hf Hf Hf O O O O O Y Ba O Y Ba Ba O O O Ba Ba O Ba O O", "tags": "10011111001101001000000010101101100110010001010000011001001111001111100122122122222111111222112121112121222112121222112211221121211122121222111111111111111111111", "positions_angstrom": [[5.463, 5.027, 10.114], [6.033, 1.217, 6.532], [3.886, 8.082, 8.847], [4.752, 6.667, 12.616], [1.135, 3.494, 11.153], [6.774, 10.109, 12.492], [0.014, 0.64, 9.654], [7.062, 4.765, 10.434], [4.447, 2.524, 8.258], [1.002, 2.716, 5.495], [2.706, 5.234, 10.484], [7.412, 2.58, 11.898], [8.086, 0.843, 8.217], [1.694, 7.718, 10.121], [3.244, 1.565, 8.788], [6.092, 9.52, 8.064], [0.829, 6.084, 12.058], [9.304, 9.105, 8.266], [6.905, 5.936, 6.26], [1.547, 9.244, 6.098], [5.449, 5.414, 8.51], [9.769, 4.477, 8.727], [0.288, 3.91, 7.627], [2.596, 6.413, 6.222], [6.475, 1.434, 14.339], [10.462, 9.365, 5.819], [8.327, 10.02, 10.511], [6.982, 0.121, 7.234], [5.061, 5.645, 13.762], [4.605, 3.789, 10.62], [2.14, 1.703, 6.11], [9.226, 4.492, 11.923], [5.291, 9.558, 12.191], [4.805, 9.402, 9.035], [7.857, 9.764, 6.165], [8.982, 3.334, 9.614], [3.142, 7.094, 12.367], [8.753, 5.523, 8.037], [1.642, 5.239, 5.623], [2.964, 3.619, 11.039], [5.622, 3.816, 6.359], [9.032, 7.354, 6.203], [8.516, 5.862, 6.473], [7.686, 1.95, 13.43], [4.952, 2.414, 6.707], [8.342, 9.985, 12.18], [9.152, 8.893, 6.631], [4.192, 6.049, 6.202], [2.104, 0.169, 5.557], [2.278, 7.878, 5.516], [9.487, 4.816, 5.612], [2.862, 2.082, 10.266], [9.179, 8.677, 12.528], [5.515, 5.344, 6.875], [2.284, 7.912, 8.599], [5.268, 9.412, 10.562], [2.138, 6.531, 7.776], [2.01, 1.713, 7.746], [9.163, 0.035, 9.178], [2.175, 6.569, 11.196], [0.208, 4.768, 11.303], [8.12, 3.679, 10.985], [3.814, 0.082, 8.625], [1.738, 9.137, 7.702], [10.416, 5.462, 9.838], [8.879, 0.817, 12.984], [5.262, 6.347, 11.049], [3.094, 3.418, 12.662], [2.301, 3.18, 14.082], [0.465, 4.179, 6.037], [3.65, 2.209, 5.76], [4.094, 10.391, 12.808], [7.368, 10.132, 24.439], [2.121, 3.121, 24.456], [7.581, 8.413, 20.446], [2.121, 10.126, 24.444], [4.564, 6.618, 24.505], [2.112, 8.223, 20.317], [5.993, 3.122, 22.965], [9.808, 3.125, 24.502], [7.368, 3.129, 24.432], [0.748, 10.127, 22.972], [9.81, 6.628, 24.496], [3.212, 2.307, 15.058], [4.039, 4.791, 18.888], [6.471, 1.198, 18.785], [10.0, 3.23, 16.782], [5.051, 2.924, 19.135], [7.661, 5.126, 20.307], [2.12, 6.628, 24.455], [4.564, 3.116, 24.5], [0.75, 3.128, 22.981], [2.432, 4.854, 20.346], [9.236, 4.462, 19.419], [10.133, 4.876, 22.687], [5.243, 10.047, 18.784], [2.157, 8.374, 22.493], [1.465, 10.11, 20.85], [3.518, 3.137, 20.624], [0.81, 2.56, 13.799], [7.405, 8.376, 22.488], [10.17, 3.946, 15.007], [10.131, 8.378, 22.681], [1.003, 6.586, 20.797], [2.16, 4.879, 22.5], [8.663, 8.377, 24.07], [3.412, 1.369, 24.078], [7.722, 1.137, 20.378], [3.488, 6.608, 20.485], [7.406, 4.884, 22.483], [2.937, 8.369, 17.058], [4.564, 10.119, 24.503], [8.759, 9.963, 20.355], [9.81, 10.127, 24.496], [8.66, 1.376, 24.067], [7.404, 1.377, 22.481], [6.461, 8.345, 18.756], [6.186, 6.679, 20.895], [10.132, 1.38, 22.683], [4.877, 1.37, 22.681], [1.387, 1.625, 18.618], [6.627, 5.437, 18.637], [4.882, 4.873, 22.69], [3.412, 8.368, 24.078], [6.51, 3.175, 20.629], [5.037, 6.673, 19.115], [8.66, 4.876, 24.07], [2.269, 1.449, 20.33], [5.994, 10.122, 22.97], [5.433, 3.247, 17.202], [6.157, 10.109, 20.837], [4.361, 6.79, 17.131], [2.156, 1.381, 22.493], [4.88, 8.37, 22.687], [9.526, 5.758, 15.273], [7.37, 6.628, 24.449], [1.424, 8.41, 18.44], [0.751, 6.627, 22.978], [5.999, 6.623, 22.975], [3.416, 4.87, 24.083], [0.027, 3.042, 18.777], [3.834, 8.634, 19.127], [4.779, 9.944, 16.865], [3.999, 1.089, 19.301], [1.799, 4.534, 14.893], [2.564, 9.368, 15.394], [2.953, 4.985, 16.863], [8.271, 7.334, 10.393], [8.998, 1.817, 19.071], [4.194, 0.422, 14.971], [10.145, 6.567, 18.112], [1.106, 0.807, 11.876], [8.446, 3.072, 14.346], [8.723, 6.864, 20.229], [5.455, 8.095, 12.89], [0.736, 7.553, 14.339], [7.702, 1.778, 16.723], [1.855, 6.785, 16.429], [6.505, 5.299, 15.831], [1.467, 4.672, 18.504], [0.942, 3.127, 20.788]]}, "structure_after_r2SCAN": {"cell_angstrom": [10.5, 10.5, 30.0], "elements": "Si O O Si O O O O O O O O O O Si O O O O Si O Si O Si O O O Si O O Si O Si Si O O O O O Si O O Si Si Si Si Si O O O O O O Si Si O O O Si Si Si Si O O O O O O Si Si O O O O Hf O O Hf Hf O O Hf O O O O O Hf Hf O O Hf Hf O O Hf O O O O O Hf O O O Hf Hf Hf O O Hf O O O Hf O O O O O O O O Hf O Hf Hf Hf Hf O O O O O O O O Hf Hf Hf Hf O O O O O Y Ba O Y Ba Ba O O O Ba Ba O Ba O O", "tags": "10011111001101001000000010101101100110010001010000011001001111001111100122122122222111111222112121112121222112121222112211221121211122121222111111111111111111111", "positions_angstrom": [[5.481, 5.107, 10.127], [6.033, 1.217, 6.532], [3.886, 8.082, 8.847], [4.698, 6.736, 12.644], [1.175, 3.511, 11.185], [6.929, 9.947, 12.541], [0.029, 0.645, 9.666], [7.096, 4.907, 10.42], [4.447, 2.524, 8.258], [1.002, 2.716, 5.495], [2.717, 5.26, 10.477], [7.362, 2.686, 11.817], [8.086, 0.843, 8.217], [1.661, 7.729, 10.096], [3.244, 1.565, 8.788], [6.092, 9.52, 8.064], [0.796, 6.132, 12.009], [9.304, 9.105, 8.266], [6.905, 5.936, 6.26], [1.547, 9.244, 6.098], [5.449, 5.414, 8.51], [9.769, 4.477, 8.727], [0.288, 3.91, 7.627], [2.596, 6.413, 6.222], [6.594, 1.548, 14.225], [10.462, 9.365, 5.819], [8.306, 10.058, 10.474], [6.982, 0.121, 7.234], [4.959, 5.704, 13.791], [4.643, 3.831, 10.566], [2.14, 1.703, 6.11], [9.244, 4.544, 11.865], [5.37, 9.636, 12.206], [4.805, 9.402, 9.035], [7.857, 9.764, 6.165], [8.956, 3.352, 9.585], [3.092, 7.167, 12.338], [8.753, 5.523, 8.037], [1.642, 5.239, 5.623], [3.019, 3.64, 11.013], [5.622, 3.816, 6.359], [9.032, 7.354, 6.203], [8.516, 5.862, 6.473], [7.763, 2.121, 13.33], [4.952, 2.414, 6.707], [8.462, 10.098, 12.132], [9.152, 8.893, 6.631], [4.192, 6.049, 6.202], [2.104, 0.169, 5.557], [2.278, 7.878, 5.516], [9.487, 4.816, 5.612], [2.878, 2.111, 10.249], [9.499, 8.925, 12.446], [5.515, 5.344, 6.875], [2.284, 7.912, 8.599], [5.277, 9.457, 10.566], [2.138, 6.531, 7.776], [2.01, 1.713, 7.746], [9.179, 0.052, 9.17], [2.16, 6.59, 11.177], [0.243, 4.779, 11.28], [8.111, 3.768, 10.935], [3.814, 0.082, 8.625], [1.738, 9.137, 7.702], [10.474, 5.444, 9.798], [8.935, 0.994, 12.85], [5.226, 6.396, 11.082], [3.213, 3.393, 12.607], [2.423, 3.363, 14.041], [0.465, 4.179, 6.037], [3.65, 2.209, 5.76], [4.302, 10.656, 12.778], [7.908, 10.316, 24.113], [2.66, 3.305, 24.13], [8.076, 8.587, 20.116], [2.66, 10.309, 24.118], [5.104, 6.802, 24.179], [2.623, 8.399, 20.016], [6.533, 3.305, 22.639], [10.348, 3.308, 24.176], [7.908, 3.312, 24.106], [1.288, 10.31, 22.646], [10.349, 6.812, 24.17], [3.432, 2.822, 15.161], [4.521, 4.954, 18.492], [6.97, 1.353, 18.485], [10.266, 3.516, 16.559], [5.559, 3.097, 18.809], [8.15, 5.292, 20.008], [2.66, 6.812, 24.129], [5.104, 3.3, 24.174], [1.29, 3.311, 22.655], [2.934, 5.026, 19.998], [9.76, 4.634, 19.21], [10.673, 5.059, 22.361], [5.725, 10.213, 18.51], [2.696, 8.557, 22.167], [1.976, 10.295, 20.52], [4.034, 3.326, 20.276], [1.004, 2.571, 13.852], [7.944, 8.559, 22.162], [10.313, 4.185, 14.792], [10.671, 8.561, 22.355], [1.518, 6.757, 20.452], [2.699, 5.062, 22.174], [9.202, 8.56, 23.744], [3.952, 1.552, 23.752], [8.226, 1.308, 20.074], [4.0, 6.757, 20.154], [7.946, 5.067, 22.158], [3.407, 8.582, 16.775], [5.103, 10.302, 24.177], [9.252, 10.137, 19.992], [10.349, 10.31, 24.17], [9.199, 1.56, 23.741], [7.943, 1.56, 22.155], [6.955, 8.523, 18.41], [6.687, 6.864, 20.559], [10.672, 1.563, 22.357], [5.416, 1.553, 22.355], [1.88, 1.812, 18.28], [7.103, 5.563, 18.325], [5.422, 5.056, 22.364], [3.952, 8.552, 23.752], [7.018, 3.349, 20.307], [5.522, 6.838, 18.787], [9.2, 5.059, 23.744], [2.767, 1.629, 19.997], [6.534, 10.306, 22.644], [5.947, 3.311, 16.871], [6.656, 10.279, 20.511], [4.849, 6.99, 16.822], [2.696, 1.564, 22.167], [5.42, 8.553, 22.361], [9.67, 5.993, 15.048], [7.91, 6.811, 24.123], [1.912, 8.59, 18.143], [1.29, 6.81, 22.652], [6.539, 6.806, 22.649], [3.955, 5.053, 23.757], [0.518, 3.231, 18.496], [4.33, 8.809, 18.853], [5.172, 10.119, 16.593], [4.492, 1.264, 18.981], [1.844, 4.804, 14.572], [2.851, 9.697, 15.231], [3.428, 5.145, 16.467], [8.543, 7.384, 10.533], [9.492, 2.001, 18.769], [4.44, 0.83, 14.943], [10.652, 6.729, 17.879], [1.218, 0.832, 11.959], [8.562, 3.251, 14.187], [9.205, 7.041, 19.898], [5.336, 8.18, 12.927], [1.002, 7.769, 14.25], [8.244, 1.727, 16.477], [2.359, 6.987, 16.093], [6.908, 5.427, 15.675], [1.949, 4.836, 18.142], [1.46, 3.308, 20.452]]}, "run_times": ["melt and quench of 2 cells with the learned potential PET-MAD, 64 runs (161 atoms): 1,936 to 6,638 s each on 4 vCPUs (AMD EPYC, Intel Xeon).", "r²SCAN relaxation, 128 runs (161 atoms): 107 to 960 s each on 16 vCPUs (AMD EPYC, Intel Xeon).", "HSE06 single point, 4 runs (161 atoms): 423 to 945 s each on 16 vCPUs (AMD EPYC, Intel Xeon)."]}